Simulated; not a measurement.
{"material": "A free film of tetragonal (P4₂/nmc) HfO2 with (101) faces, 3 layers of cations thick, at its crystal's own lattice, with 4 × (H2O taken up) on each face of the cell", "series": ["A free film of tetragonal (P4₂/nmc) HfO2 with (101) faces, 3 layers of cations thick, at its crystal's own lattice, with both faces ended alike. What changes is the ending.", "A free film of tetragonal (P4₂/nmc) HfO2 with (101) faces, at its crystal's own lattice, with 4 × (H2O taken up) on each face of the cell. What changes is the thickness.", "A free film of HfO2 with faces that come from the fluorite cube's {111}, 3 layers of cations thick, at its crystal's own lattice, with 4 × (H2O taken up) on each face of the cell. What changes is the phase and its face.", "A free film of a compound in the phase tetragonal (P4₂/nmc) with (101) faces, 3 layers of cations thick, at its crystal's own lattice, with 4 × (H2O taken up) on each face of the cell. What changes is the compound."], "method": "Plane-wave PAW DFT in VASP 6.6.1, with static nuclei and a 600 eV cutoff, on a neutral periodic film of Hf12O32H16 with 14 Å of vacuum and a dipole correction. It was cut from the crystal's r²SCAN+rVV10 structure (indexed on a cell of 3.565, 3.565 and 5.157 Å at 90.0°, 90.0° and 90.0°), with a face of 7.131 × 7.212 Å at 60.4°. Energies are on a 1×2 k-mesh that is shifted off Γ. Levels are on a 2×2 one with Γ, which can miss a band's edge, and so are HSE06's energies, as differences from r²SCAN+rVV10's. One-shot HSE06 is HSE06's energy and levels on r²SCAN+rVV10's orbitals, without self-consistency. There is no vibrational energy, substrate or electrode. The learned potential PET-MAD, with an electrostatic term of ours, relaxed 723 arrangements of a face on 1 cut of the crystal, with the inside held, and then 48 whole films. It also relaxed 13 starts made from the forms that like films take at another thickness or strain, in a smaller cell or in a like compound. With steps from PET-MAD, r²SCAN+rVV10 relaxed 4 structures, and this is the lowest that keeps the phase. The others ended +0.00, -0.07 and -0.64 eV from it. No larger cell was searched, and no other phase unless this film or a like one fell into it. Every atom was free, with no symmetry. The other functionals' values are single points on that structure and on its crystal's. By our own marks, a film keeps its phase if at most a twentieth of its middle layers' bonds break, as few are new, and as vectors they lie within 0.3 Å of the crystal's on average, and keep 40% of the differences between their lengths. A bond that moves by over 1.2 Å counts as broken.", "known_errors": ["r²SCAN+rVV10's adsorption energies of water, with no vibrations, against 10 heats measured on oxides' powders: 39% off on average (our mark is 25%), and 10 are too large in size; the changes between them are 59% off (mark 50%), and 26 of 33 go the right way. This missed our marks.", "r²SCAN+rVV10's adsorption energies of water and ammonia, with no vibrations, against 6 from thermal desorption off single faces of TiO2 and MgO: 24% off on average (our mark is 25%), and 5 are too large in size; the changes between them are 40% off (mark 50%), and 6 of 6 go the right way. This met our marks.", "r²SCAN+rVV10's surface energies with water, against 7 measured on powders: 62% off on average (our mark is 25%), and 0 are too large in size; the changes between them are 92% off (mark 50%), and 13 of 17 go the right way. This missed our marks.", "The crystals' ionisation energies in HSE06, one-shot or self-consistent, against 9 from photoemission on oxides and GaN: 7% off on average (our mark is 10%), and 3 are too large in size; the changes between them are 71% off (mark 50%), and 24 of 27 go the right way. This missed our marks.", "A search with twice the effort, from another seed, found a lower form, by over 0.02 J/m², in 3 of 34 films with an ending or moved ions that keep their phase. The largest gain was 0.09 J/m², or 8% of their mean surface energy.", "The records give the forms so found, but a film with no such start may have missed as much.", "With hydrogen on the faces, the levels depend on which of several nearly tied arrangements is lowest. In 33 of our first 94 watered films with several forms, those within 0.1 eV of each other differed by over 0.5 eV in the vacuum's step, and by up to 1.9 eV, or 30% of an ionisation energy.", "In PBEsol, Quantum ESPRESSO's energies for each area differ from VASP's by 1.1% on average, in 82 of our bare films.", "On average over the 348 of our bare HfO2 films that had both, one-shot HSE06 differs from self-consistent HSE06 by 0.3% in the energy for each area, +0.05 eV (+0.6%) in the ionisation energy and +0.13 eV (+2.5%) in the gap.", "Another code, our DFT code, with its own PAW files, puts the polar, antipolar and tetragonal crystals' r²SCAN+rVV10 energies over the monoclinic's within 2.1 meV per cation of VASP's, and within 3.5%."], "doubts": ["Some of these results are doubtful; see the notes after them."], "thickness_at_the_crystal's_density_nm": 0.88, "r²SCAN+rVV10_phase": "Of the 64 bonds that its middle has as cut, it has broken 0, and it has made 0 new. As vectors they lie 0.12 Å from the crystal's, and have 124% of the differences between their lengths. The coordination there is 6.4. So it keeps its phase. It is only metastable, as another film that was found lies 0.64 eV a cell (53 meV per cation) lower in r²SCAN+rVV10, at the same lattice. Of the 64 bonds that that one's middle has as cut, it has broken 8, and it has made 0 new. As vectors they lie 0.48 Å from the crystal's, and have 127% of the differences between their lengths. The coordination there is 6.5. So it has left its phase, as it was cut. Of the compound's crystals that we calculated, each turned and strained to fit, the nearest to its middle is polar orthorhombic (Pca2₁), with the atoms a root-mean-square 0.11 Å off, and the next is rhombohedral (R3), at 0.27 Å.", "energies": {"about": "The film's energy over that of its crystal and the gases, for the area of its two faces, so it's their mean. The cell takes up 8 H2O, as free molecules at 0 K.", "surface_energy_J_per_m2": {"r²SCAN+rVV10": -0.293, "r²SCAN": -0.327, "PBEsol": -0.35, "LDA": -0.673, "one-shot HSE06": -0.185, "HSE06": -0.191}, "the_compound's_usual_phase": "monoclinic (P2₁/c)", "the_film's_energy_over_that_phase's_crystal_and_the_gases_meV_per_cation": {"r²SCAN+rVV10": -8.6, "r²SCAN": -4.7, "PBEsol": -27.7, "LDA": -198.5, "one-shot HSE06": 69.4, "HSE06": 65.8}, "its_own_crystal's_part_of_that_meV_per_cation": {"r²SCAN+rVV10": 127.8, "r²SCAN": 147.5, "PBEsol": 134.8, "LDA": 114.6, "one-shot HSE06": 155.5, "HSE06": 154.7}, "coverage": "8.95 × (H2O taken up) per nm²", "energy_of_the_change_from_the_bare_film_eV": {"for": "each (H2O taken up)", "r²SCAN+rVV10": -1.281, "r²SCAN": -1.139, "PBEsol": -1.103, "LDA": -1.494, "one-shot HSE06": -0.961, "HSE06": -0.964, "methods_agree_on_the_sign": "yes"}}, "r²SCAN+rVV10_stress": {"about": "The film's stress beyond its crystal's, as the mean of its two faces. It's positive where a face would shrink, and x is along the cell's first axis.", "surface_stress_N_per_m": {"xx": -1.47, "yy": 1.16, "xy": -0.01}}, "levels_eV": {"the_top's_vacuum_over_the_bottom's": {"r²SCAN+rVV10": 0.0, "r²SCAN": 0.0, "PBEsol": 0.0, "LDA": 0.0, "HSE06": 0.0}, "about_the_edges": "Against the vacuum beside each face. The film's own edges are its last filled and first empty levels, wherever in the film they lie. The crystal's edges are those of the bulk, placed by the mean potential at the middle layers' cations, so they leave out surface states and confinement.", "the_film's_own_edges": {"r²SCAN+rVV10": {"top": {"ionisation_energy": 5.82, "electron_affinity": 1.04}, "bottom": {"ionisation_energy": 5.82, "electron_affinity": 1.04}, "gap": 4.78}, "one-shot HSE06": {"top": {"ionisation_energy": 6.55, "electron_affinity": 0.98}, "bottom": {"ionisation_energy": 6.55, "electron_affinity": 0.98}, "gap": 5.56}, "HSE06": {"top": {"ionisation_energy": 6.52, "electron_affinity": 1.02}, "bottom": {"ionisation_energy": 6.52, "electron_affinity": 1.01}, "gap": 5.5}}, "the_crystal's_edges": {"r²SCAN+rVV10": {"top": {"ionisation_energy": 5.75, "electron_affinity": 0.57}, "bottom": {"ionisation_energy": 5.74, "electron_affinity": 0.57}, "gap": 5.18}, "one-shot HSE06": {"top": {"ionisation_energy": 6.45, "electron_affinity": 0.11}, "bottom": {"ionisation_energy": 6.45, "electron_affinity": 0.1}, "gap": 6.35}, "HSE06": {"top": {"ionisation_energy": 6.44, "electron_affinity": 0.19}, "bottom": {"ionisation_energy": 6.44, "electron_affinity": 0.19}, "gap": 6.25}}, "change_in_the_crystal's_ionisation_energy_from_the_bare_film_as_the_faces'_mean": {"r²SCAN+rVV10": -1.96, "one-shot HSE06": -1.96, "HSE06": -1.93, "methods_agree_on_the_sign": "yes"}}, "r²SCAN+rVV10_structure": {"about": "Coordinations are Hoppe's effective ones, with their weighted bond lengths. An anion's charge is Bader's, with its hydrogens'. A face's anions are those down to 1.2 Å under its outer layer of cations.", "space_group_within_0.05_A": "P2_1/m", "its_cut_leaves_two_like_faces": true, "the_crystal": {"coordination": 6.8, "bond_A": 2.143, "bader_charge_e": 2.68, "anions": ["8 O on 4 cations at 2.21 Å, -1.34 e"]}, "layers_of_cations_from_the_top": {"coordination": [6.0, 6.4, 6.0], "bond_A": [2.114, 2.134, 2.114], "bader_charge_e": [2.67, 2.68, 2.67]}, "spacings_between_them_A": [2.981, 2.982], "their_changes_from_the_crystal's_percent": [1.7, 1.7], "each_face's_anions_and_any_foreign_ones_inside": {"top": ["2 O on 3 cations at 2.07 Å, -1.28 e", "4 O on 4 cations at 2.23 Å, -1.33 e", "2 OH on 1 cation at 2.10 Å, -0.70 e", "2 OH on 3 cations at 2.35 Å, -0.71 e", "2 OH2 on 1 cation at 2.42 Å, -0.02 e"], "bottom": ["2 O on 3 cations at 2.07 Å, -1.28 e", "4 O on 4 cations at 2.23 Å, -1.33 e", "2 OH on 1 cation at 2.10 Å, -0.70 e", "2 OH on 3 cations at 2.35 Å, -0.71 e", "2 OH2 on 1 cation at 2.42 Å, -0.02 e"]}, "cell_A": [[7.131, 0.0, 0.0], [3.565, 6.269, 0.0], [0.0, 0.0, 25.6]], "fractional_positions": {"H": "0.4429 0.1132 0.7271; 0.9430 0.1132 0.7270; 0.2521 0.7839 0.7084; 0.7519 0.7841 0.7084; 0.4633 0.7845 0.7084; 0.9632 0.7849 0.7083; 0.5901 0.3194 0.6927; 0.0898 0.3195 0.6927; 0.0116 0.9762 0.3073; 0.5116 0.9760 0.3073; 0.1383 0.5113 0.2917; 0.3500 0.5112 0.2916; 0.8500 0.5113 0.2916; 0.6380 0.5121 0.2916; 0.1583 0.1826 0.2731; 0.6583 0.1825 0.2729", "O": "0.4081 0.6838 0.7048; 0.9080 0.6840 0.7048; 0.4973 0.0046 0.7007; 0.9975 0.0045 0.7006; 0.6023 0.2950 0.6556; 0.1020 0.2952 0.6556; 0.1368 0.7263 0.6281; 0.6368 0.7262 0.6281; 0.7676 0.9644 0.5928; 0.2676 0.9647 0.5928; 0.3176 0.3646 0.5825; 0.8173 0.3647 0.5825; 0.4458 0.6079 0.5346; 0.9460 0.6077 0.5346; 0.9838 0.0322 0.5213; 0.4836 0.0322 0.5212; 0.6182 0.2632 0.4789; 0.1182 0.2633 0.4788; 0.6560 0.6877 0.4655; 0.1559 0.6877 0.4655; 0.7841 0.9311 0.4176; 0.2843 0.9308 0.4176; 0.8343 0.3309 0.4073; 0.3344 0.3311 0.4073; 0.9651 0.5694 0.3720; 0.4652 0.5694 0.3720; 0.9995 0.0004 0.3444; 0.4994 0.0005 0.3444; 0.1040 0.2913 0.2994; 0.6043 0.2911 0.2993; 0.1940 0.6117 0.2953; 0.6940 0.6121 0.2952", "Hf": "0.4642 0.0715 0.6201; 0.9642 0.0715 0.6201; 0.4546 0.5907 0.6129; 0.9545 0.5909 0.6129; 0.3047 0.3903 0.5023; 0.8047 0.3903 0.5023; 0.2972 0.9052 0.4978; 0.7972 0.9053 0.4978; 0.6474 0.7049 0.3872; 0.1475 0.7048 0.3872; 0.1378 0.2242 0.3800; 0.6378 0.2242 0.3798"}}, "notes_on_the_results": {"doubts": ["Any faces with which it leaves its phase are passed over, so its faces needn't be those that it has at other thicknesses.", "The bare film that its change counts from is only metastable, 0.05 J/m² over one that has left the phase, in r²SCAN+rVV10.", "No barrier towards the lower film was calculated, so this one may only rest on a shoulder on the way there."]}, "run_times": ["a crystal's r²SCAN+rVV10 relaxation in VASP, with steps from PET-MAD, 6 runs (12 atoms): 264 to 519 s each on 8 vCPUs (AMD EPYC).", "a search of the faces with the learned potential PET-MAD, 5 runs (36 to 60 atoms): 202 to 913 s each on 16 vCPUs (AMD EPYC, Intel Xeon).", "a film's r²SCAN+rVV10 relaxation in VASP, with steps from PET-MAD, 6 runs (36 to 60 atoms): 511 to 863 s each on 16 vCPUs (AMD EPYC, Intel Xeon).", "relaxations with the learned potential PET-MAD, 5 runs (36 to 60 atoms): 52 to 107 s each on 8 vCPUs (AMD EPYC, Intel Xeon).", "a film's single points in VASP, in r²SCAN+rVV10, r²SCAN, PBEsol and the LDA, with Bader's charges by critic2, 2 runs (36 to 60 atoms): 666 to 864 s each on 16 vCPUs (AMD EPYC).", "a film's one-shot HSE06 single point in VASP, after one in r²SCAN+rVV10, 2 runs (36 to 60 atoms): 541 to 1,335 s each on 16 vCPUs (AMD EPYC, Intel Xeon).", "a film's HSE06 single point in VASP, after one in r²SCAN+rVV10, 2 runs (36 to 60 atoms): 1,427 to 2,568 s each on 32 vCPUs (AMD EPYC).", "a crystal's single points in VASP, in r²SCAN+rVV10, r²SCAN, PBEsol and the LDA, with Bader's charges by critic2, 2 runs (12 atoms): 244 to 288 s each on 8 vCPUs (AMD EPYC).", "a crystal's one-shot HSE06 single point in VASP, after one in r²SCAN+rVV10, 3 runs (12 atoms): 135 to 234 s each on 8 vCPUs (AMD EPYC).", "a crystal's HSE06 single point in VASP, after one in r²SCAN+rVV10, 3 runs (12 atoms): 583 to 1,363 s each on 32 vCPUs (AMD EPYC).", "a crystal's r²SCAN+rVV10 relaxation in VASP, with steps from PET-MAD, 3 runs (12 to 24 atoms): 415 to 482 s each on 16 vCPUs (AMD EPYC).", "a crystal's single points in VASP, in r²SCAN+rVV10, r²SCAN, PBEsol and the LDA, with Bader's charges by critic2 (12 atoms): 176 s on 16 vCPUs (AMD EPYC).", "a film's r²SCAN+rVV10 single point in VASP, as a triplet (36 atoms): 772 s on 16 vCPUs (AMD EPYC).", "a molecule's r²SCAN+rVV10 relaxation in VASP, and its single points in the other functionals (3 atoms): 457 s on 16 vCPUs (AMD EPYC)."]}